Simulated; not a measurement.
{"material": "amorphous Hf₅₃Al₄₇ oxide", "nominal_atomic_percent": {"Al": 17.0, "Hf": 19.17, "O": 63.83}, "how_its_cells_were_made": "The learned potential PET-MAD-S 1.6 cooled 6 melts of about 100 atoms (starting temperature 4100 to 4400 K) at 90 to 98 K/ps, with its pressure corrected to DFT's, to 45% of their starting temperature, and then to 300 K in a few ps. VASP, in r²SCAN+rVV10 without spin, then relaxed each glass's atoms and volume at 0 K. Springs kept the hot anions from pairing. So fast a quench leaves more disorder than a real glass has, and the composition may really crystallise or unmix.", "cell": "Number 2 of 6. One cell's values scatter about the glass's.", "atoms_in_the_cell": {"Al": 18, "Hf": 19, "O": 65}, "structure": {"method": "A learned potential's quench, last relaxed in r²SCAN+rVV10 by our DFT code.", "cubic_cell_side_angstrom": 10.735, "positions_angstrom": {"Al": [[10.01, 2.07, 9.57], [8.39, 2.91, 6.67], [2.1, 2.77, 10.01], [0.35, 2.8, 7.13], [6.64, 9.28, 4.85], [4.93, 2.2, 8.77], [10.14, 1.74, 1.82], [0.31, 4.55, 0.73], [7.38, 7.99, 2.14], [7.55, 5.89, 10.19], [6.08, 9.69, 0.58], [10.68, 1.57, 4.87], [1.67, 10.67, 9.79], [8.25, 5.34, 2.35], [5.43, 4.19, 6.31], [4.34, 8.99, 3.0], [3.06, 5.33, 0.86], [10.25, 4.04, 3.8]], "Hf": [[1.22, 7.29, 10.01], [5.18, 4.26, 2.93], [8.86, 10.46, 6.96], [4.45, 7.1, 5.98], [10.12, 9.64, 3.73], [4.19, 1.16, 1.17], [2.37, 4.37, 5.76], [1.88, 0.06, 6.35], [6.97, 7.99, 8.16], [0.53, 7.58, 6.03], [4.52, 1.42, 4.38], [4.21, 9.73, 8.87], [1.83, 6.62, 3.19], [7.29, 2.64, 0.42], [7.44, 0.98, 3.3], [4.55, 5.06, 9.21], [9.32, 9.86, 10.55], [9.99, 5.47, 8.14], [7.75, 5.85, 5.24]], "O": [[2.84, 8.21, 2.91], [6.26, 2.52, 3.84], [2.98, 6.15, 9.87], [3.48, 5.42, 2.65], [8.45, 6.64, 8.81], [7.9, 9.31, 3.51], [8.58, 4.54, 3.96], [4.67, 4.71, 0.46], [1.98, 8.83, 6.4], [6.44, 6.75, 6.54], [7.81, 1.34, 6.96], [0.53, 7.1, 8.05], [6.33, 0.6, 1.56], [4.02, 2.6, 2.62], [5.65, 8.52, 1.91], [9.49, 6.23, 6.22], [4.02, 0.02, 2.88], [4.15, 3.22, 5.43], [1.47, 6.3, 1.2], [5.42, 2.16, 10.51], [5.13, 8.4, 4.54], [1.98, 3.93, 0.58], [10.49, 2.78, 0.43], [10.62, 0.91, 6.83], [6.1, 9.08, 9.6], [5.07, 0.59, 8.24], [1.05, 4.82, 4.24], [2.48, 0.19, 8.27], [4.69, 8.25, 7.56], [8.46, 2.19, 2.06], [10.06, 10.69, 1.87], [7.9, 6.58, 1.03], [2.41, 1.21, 0.11], [8.46, 1.34, 10.14], [0.95, 4.56, 7.13], [10.02, 4.88, 2.1], [2.29, 9.0, 9.84], [6.11, 0.17, 4.62], [6.06, 6.37, 9.35], [6.86, 4.27, 1.89], [4.04, 5.31, 7.0], [7.61, 6.77, 3.43], [0.23, 7.75, 3.89], [9.99, 9.1, 5.82], [0.09, 2.42, 3.28], [10.51, 8.38, 0.07], [9.86, 3.05, 5.6], [7.33, 9.17, 6.43], [9.46, 3.32, 8.08], [10.73, 0.34, 9.75], [7.79, 9.22, 0.88], [5.52, 5.3, 4.71], [3.46, 3.19, 9.05], [3.64, 0.34, 5.71], [9.1, 0.62, 4.53], [7.26, 4.13, 6.22], [10.72, 5.43, 9.98], [2.51, 6.5, 5.29], [1.57, 2.38, 5.8], [7.9, 4.19, 10.17], [4.4, 10.19, 0.16], [5.66, 3.6, 8.03], [0.86, 0.05, 4.44], [0.87, 2.51, 8.83], [8.63, 9.41, 8.65]]}}, "density": {"method": "The volume that VASP's r²SCAN+rVV10 gave after the learned potential's quench.", "known_error": "It was 4% from the measured density (root mean square) in 45 oxide glasses and dense films.", "g_per_cm3": 6.6}, "thermal_conductivity": {"method": "Calculated by the harmonic theory of Allen and Feldman, in r²SCAN+rVV10 without spin, by our plane-wave PAW DFT code. That relaxed the cell's atoms again at its volume, to 0.003 eV/Å, and found its force constants by perturbation theory, at 500 eV and Γ. They were interpolated to 4×4×4 wavevectors, with the long-ranged forces of the Born charges. A mode's diffusivity sums its couplings to the others by the heat flux, and we gave that sum's delta function a Gaussian's standard deviation of 1.3 meV, which is four spacings of the lower half of the modes. The modes have Bose–Einstein statistics, and the structure is frozen at every temperature. Anharmonicity, the long free paths of sound waves, any electrons' heat and a film's interfaces are left out.", "known_error": "It usually reads low, and it failed its check on films. For about 55 bulk oxide glasses at room temperature, it gave a median 0.8 of the measured value, and 0.65 to 1.1 for eight in ten. About a quarter of those were measured as diffusivities, which we multiplied by our own heat capacities. For 19 oxide and nitride films the median was 0.8 too, but that range was 0.5 to 1.6, and it predicted the changes between one laboratory's films no better than assuming none. In–Zn and In–Ga–Zn oxides read 0.45 to 0.75, and no oxide of Hf or Zr could be checked. Other temperatures are nearly unchecked, and the cold values can be much lower still, as Si₃N₄'s was at 100 K.", "at_300_k_w_per_m_k": 0.8, "along_x_y_and_z_at_300_k_w_per_m_k": [0.784, 0.814, 0.802], "by_temperature_w_per_m_k": {"100 K": 0.348, "150 K": 0.505, "200 K": 0.631, "250 K": 0.728, "300 K": 0.8, "400 K": 0.895, "500 K": 0.949, "600 K": 0.983}}, "dielectric_response": {"method": "Perturbation theory in r²SCAN+rVV10 by our DFT code, on a shifted 2×2×2 mesh, with the ions' part from the harmonic modes at Γ. One soft mode can dominate that part in a cell.", "known_error": "These weren't themselves checked against measurements. In 356 oxide cells both constants were a median 2% above those of a method in VASP, whose static constant erred by about 25% against measured oxides. That one was 1.6 to 1.8 times too high for five of nine films with much La or Zr, and only 0.4 to 0.6 of the four highest measured constants, those of Nb₂O₅, SrTa₂O₆, LaLuO₃ and a bismuth borate.", "electronic_dielectric_constant": 3.56, "static_dielectric_constant": 13.9, "mean_born_charges_e": {"Al": 2.88, "Hf": 4.83, "O": -2.21}}, "run_times": ["r²SCAN+rVV10 relaxation, perturbation theory with a field and Allen–Feldman sums in our DFT code (102 atoms): 666 s on 16 vCPUs (AMD EPYC)."]}